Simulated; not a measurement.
{"formula": "TiMn6Sn6", "space_group": "P6/mmm", "property": "orbital make-up of the electronic states", "method": {"name": "r²SCAN, with Löwdin's projections of the states", "program": "our DFT code", "known_error": "In our tests on 61 crystals, our DFT code and VASP agreed within 0.05 eV on a centre and 1 point on a share nine times in ten, but another choice of orbitals often changes a share by 10 to 60% of itself, and typically moves a centre by 0.1 eV, or by 0.3 for an early metal's d and 0.7 for a metal's p."}, "notes": ["Our DFT code projects the states on free atoms' orbitals, made orthogonal by Löwdin's method, and our own script averages over energy, so counts and shares are approximate.", "A shell's centre is the mean energy of the middle 80% of its filled states, over all its element's atoms, and its marks are the means around their 10% and 90% points. Its count includes its share of the bonds, so a formally empty shell has one too.", "Energies are from the Fermi level, and states are counted down to −12 eV, or −17 for Ti 3d, Sn 5s and Sn 5p. A shell may have gaps between its marks, so its centre is a mean and needn't be a level. Weight in a distant band can pull a mark far out, and the centre too.", "Densities of states are of both spins, and are converged to about 5%, except beside narrow peaks and in dips. Those at the Fermi level are averaged over about 0.1 eV, so beside a steep edge they take in its tail.", "The rest of the states lies in shells that aren't named, such as most elements' outer s, or in no orbital, as between the atoms. Most metals' empty p shells aren't projected on, so their neighbours' counts and shares take in part of that weight.", "These states are calculated without spin–orbit coupling, which would split Sn 5p.", "The remaining notes are on the crystal's structure and ground state.", "r²SCAN puts grey tin, the reference for Sn, about 0.1 eV per atom too far below white tin, the metal (against the real difference in Mehl et al., arXiv:2010.07168). So a metal's formation energy can be about 0.1 eV too high for each Sn atom, as our fit to measured intermetallics also finds, with a wide scatter. That changes its energy above the hull only where elemental Sn is a competing phase.", "r²SCAN can give a metal moments that are too large, or that the real one lacks, and can choose the wrong order.", "r²SCAN's large moments on Mn made several metals' volumes over 5% too large in our tests."], "caution": "The crystal's structure or ground state is in some doubt; see the notes after the results.", "structure": {"cell": {"a": 5.522, "c": 9.112}, "sites": [["Ti", "1a", 0, 0, 0], ["Mn", "6i", 0.5, 0, 0.2456], ["Sn", "2c", "1/3", "2/3", 0], ["Sn", "2d", "1/3", "2/3", 0.5], ["Sn", "2e", 0, 0, 0.3201]], "relaxed_in": "r²SCAN", "starting_structure": "a guess, made by putting other elements into another crystal's structure, and relaxing or resizing it with learned potentials"}, "values": {"filled_shells": {"Ti 3d": {"electrons_per_atom": 3.0, "centre_eV": -1.15, "lower_mark_eV": -4.2, "upper_mark_eV": -0.2}, "Mn 3d": {"electrons_per_atom": 5.7, "centre_eV": -2.69, "lower_mark_eV": -4.3, "upper_mark_eV": -0.8}, "Sn 5s": {"electrons_per_atom": 1.5, "centre_eV": -7.75, "lower_mark_eV": -10.2, "upper_mark_eV": -3.1}, "Sn 5p": {"electrons_per_atom": 3.0, "centre_eV": -3.32, "lower_mark_eV": -7.1, "upper_mark_eV": -0.8}}, "states_at_the_fermi_level_per_eV_per_atom": 0.85, "mean_states_per_eV_per_atom_in_ranges_from_the_fermi_level": {"−1.5 to 0 eV": 0.66, "−0.3 to 0 eV": 0.66, "0 to 0.3 eV": 0.77, "0 to 1.5 eV": 0.67}, "shares_at_the_fermi_level_percent": {"Mn 3d": 65, "Sn 5p": 14, "Ti 3d": 12, "Sn 5s": 2, "the rest": 7}, "states_at_the_fermi_level_per_eV_per_atom_of_its_element": {"Ti 3d": 1.29, "Mn 3d": 1.2, "Sn 5s": 0.043, "Sn 5p": 0.27}}, "ground_state": {"method": "r²SCAN", "program": "our DFT code", "energy_above_hull_meV_per_atom": 44, "magnetic_order": "antiferromagnetic", "kind_of_order_is_decided_in_this_method": false}, "notes_on_the_results": {"notes": ["Within 1.5 eV of the Fermi level the density of states, per eV and atom and averaged over about 0.1 eV, is highest (1.04) at +1.35 eV. Within 1.5 eV of the Fermi level it is lowest (0.33) at +0.50 eV.", "The remaining notes are on the crystal's structure and ground state.", "The magnetic order is undecided, since the lowest states are too close to rank with confidence."]}, "run_times": {"this_property": ["Our DFT code, r²SCAN single point with density of states (26 atoms, 192 k-points, 784-point k-mesh for the density of states, spin-polarised): 3.0 min on 16 vCPUs (Intel Xeon)."]}}